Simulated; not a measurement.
{"formula": "Ba3Si2B6O16", "space_group": "P-1", "property": "doping limits", "method": {"name": "r²SCAN supercells of the charged native defects, at one k-point, corrected for their size, and set against HSE06's band edges", "program": "VASP 6.6.1, with our DFT code for the band edges and the permittivity, and pydefect 0.10.1 for the correction", "known_error": "Where two crystals' limits differed by 0.75 eV or more, the one with the lower value had reached the higher measured carrier density in 26 of 26 p-type pairs, mostly against three oxides, and 36 of 47 n-type ones, and in wide gaps the limits can be too hopeful by 0.7 eV or more."}, "notes": ["A limit is the Fermi level at which the first of these native defects costs nothing, and says nothing of whether a dopant dissolves or is shallow.", "The remaining notes are on the crystal's structure and ground state.", "The gap in r²SCAN is typically 20 to 30% too narrow, by our tests."], "caution": "Some of these results are doubtful; see the notes after them.", "values": {"host_band_gap_eV": 7.37, "p_type_limit_above_valence_band_eV": null, "n_type_limit_below_conduction_band_eV": 2.27, "growth_for_these_limits": "the best for each doping", "are_only_lower_bounds": true}, "structure": {"cell": {"a": 5.032, "b": 7.572, "c": 8.547, "alpha": 77.17, "beta": 77.73, "gamma": 87.36}, "sites": [["Ba", "1a", 0, 0, 0], ["Ba", "2i", 0.1211, 0.5798, 0.7341], ["Si", "2i", 0.2589, 0.1738, 0.5595], ["B", "2i", 0.3167, 0.7597, 0.296], ["B", "2i", 0.469, 0.3047, 0.9755], ["B", "2i", 0.4787, 0.0916, 0.253], ["O", "2i", 0.0287, 0.7267, 0.3888], ["O", "2i", 0.2003, 0.3242, 0.9943], ["O", "2i", 0.2786, 0.972, 0.6724], ["O", "2i", 0.2847, 0.1783, 0.3665], ["O", "2i", 0.3551, 0.6391, 0.1784], ["O", "2i", 0.3655, 0.9451, 0.2048], ["O", "2i", 0.4041, 0.7715, 0.8954], ["O", "2i", 0.4987, 0.7057, 0.4147]], "relaxed_in": "r²SCAN", "starting_structure": "a measured one from the Crystallography Open Database"}, "ground_state": {"method": "r²SCAN", "program": "our DFT code", "energy_above_hull_meV_per_atom": 0, "magnetic_order": "none"}, "notes_on_the_results": {"notes": ["The limits are from vacancies of Ba, Si, B and O; interstitial Ba, Si, B and O; the antisites O on Ba, O on Si, O on B, Ba on O, Si on O, Si on B, B on O and B on Si. Of the sites of O, only three were calculated. Net charges are in brackets, with any spin. With its electrons paired, each is taken at its usual charges, or, if it has none, at growing charges of both signs, up to one that is too great for it, and beyond 4 only as far as its ions' full charges lead. Unpaired electrons are tried where one of those states has a level for them. A listed state needn't be the defect's stable one anywhere in the gap, and at a high charge may include carriers that the host traps beside it. The supercell has 108 atoms, and its images lie 10.6 Å apart. There, at one mean-value k-point, away from Γ, VASP relaxed 186 defect structures with PBEsol, and then, with r²SCAN, each defect's best at each charge that it held. A relaxation stops, often at its first step in the second functional, once it is predicted to gain under 4 meV more in the first or 8 meV in the second, and that gain is counted. One that runs out of steps may have up to 50 meV left. The size correction (after Kumagai and Oba) uses a static permittivity of 7.6 to 8.7 by axis.", "Aligned by the mean electrostatic potential, HSE06's valence-band top lies 0.88 eV below r²SCAN's, and its conduction-band bottom 0.29 eV above r²SCAN's, whose gap is 6.21 eV with the supercell's settings. The chemical potentials are bounded by the crystal's competing phases, calculated in our DFT code with r²SCAN at 0 K, and by O₂ at 1000 K and 1 bar, with free energies from CODATA and the NIST-JANAF tables. Any lower form of its own formula is ignored.", "p-type limit: not settled, since a calculation gave no energy for interstitial Si (4+), which might pin first. The structures that did settle put it at 1.22 eV or more, counted from the valence-band top into the gap. With the Fermi level at that value, Si on B (+) costs nothing. This is with chemical potentials, counted from the elements at 0 K, of −5.85 eV for Ba, −7.38 eV for Si, −5.03 eV for B and −1.10 eV for O, in equilibrium with O₂ gas at 1000 K and 1 bar, solid BaB₄O₇ from the Materials Project and solid BaB₂O₄ from our own calculations. The limit depends on how stable solid BaB₂O₄ really is, for which only a predicted structure was used.", "In that growth, with the Fermi level at the valence-band top, the formation energies, in the order in which the donors would pin it, are −1.22 eV for Si on B (+), −1.84 eV for the O vacancy (2+), −1.66 eV for interstitial B (3+), 0.19 eV for Ba on O (4+), 0.66 eV for B on O (5+), 1.96 eV for B on O (4+, spin 1/2), 1.69 eV for interstitial Ba (2+), 2.68 eV for B on O (3+), 3.85 eV for Si on O (4+), 3.13 eV for Ba on O (3+, spin 1/2), 2.81 eV for interstitial B (2+, spin 1/2), 2.03 eV for the O vacancy (+, spin 1/2), 6.59 eV for Si on O (3+, spin 1/2), 5.67 eV for O on Si (2+), 6.62 eV for B on O (2+, spin 1/2), 6.66 eV for Ba on O (2+), 4.03 eV for O on B (+), 8.88 eV for Si on O (2+), 6.43 eV for O on Si (+, spin 1/2), 6.93 eV for interstitial Ba (+, spin 1/2), 8.31 eV for B on O (+), 11.75 eV for Ba on O (+, spin 1/2) and 13.57 eV for Si on O (+, spin 1/2). Si on B (+) has 4 O at 1.61 Å, where B had 4 O at 1.45 to 1.50 Å.", "n-type limit: 2.27 eV, counted from the conduction-band bottom into the gap. With the Fermi level there, B on Si (−) costs nothing. This is in the growth that favours n-type doping most, with chemical potentials, counted from the elements at 0 K, of −2.59 eV for Ba, −0.37 eV for Si, −0.15 eV for B and −4.42 eV for O, in equilibrium with solid BaSiO₃ from the Materials Project, solid BaSi₂B₂O₈ from the Materials Project and solid BaB₆ from the Materials Project.", "In that growth, with the Fermi level at the conduction-band bottom, the formation energies, in the order in which the acceptors would pin it, are −2.27 eV for B on Si (−), −3.85 eV for the Ba vacancy (2−), −4.41 eV for the B vacancy (3−), −5.67 eV for O on Ba (4−), −2.14 eV for interstitial O (2−), −3.84 eV for the Si vacancy (4−), −2.31 eV for O on Ba (3−, spin 1/2), −1.82 eV for B on O (3−), −1.04 eV for O on B (4−, spin 1/2), −0.27 eV for B on O (2−, spin 1/2), −0.34 eV for the Si vacancy (3−, spin 1/2), 0.08 eV for the B vacancy (2−, spin 1/2), 1.33 eV for O on B (5−), 1.13 eV for Si on O (4−), 1.19 eV for O on B (3−), 2.01 eV for Si on O (5−, spin 1/2), 1.67 eV for Si on O (3−, spin 1/2), 1.33 eV for Si on O (2−), 2.92 eV for O on Ba (2−), 4.87 eV for O on Si (3−, spin 1/2), 1.76 eV for interstitial O (−, spin 1/2), 1.88 eV for the Ba vacancy (−, spin 1/2), 2.11 eV for B on O (−), 5.63 eV for O on B (2−, spin 1/2), 3.20 eV for Si on O (−, spin 1/2), 8.28 eV for O on Si (2−), 7.75 eV for O on Ba (−, spin 1/2), 9.13 eV for O on B (−) and 12.76 eV for O on Si (−, spin 1/2). Where a defect costs more at a greater charge, by these energies it never takes that charge with the Fermi level in the gap. For O on Si (4−), Ba on O (2−) and Ba on O (4−) there is only a rough estimate from PBEsol, by which each would pin the Fermi level later. B on Si (−) has 4 O at 1.48 to 1.52 Å, where Si had 4 O at 1.63 Å.", "HSE06 often falls short in a gap this wide. DD-RSH-CAM, a hybrid whose exact exchange follows the crystal's screening in r²SCAN, puts the band edges 9.6 eV apart, by our DFT code and without spin–orbit coupling. In oxides that is often 0.5 eV or more too wide. With its edges in place of HSE06's, the same defects would give an n-type limit of 2.93 eV. That can't be trusted across so large a difference, but the limits from HSE06 are probably too hopeful.", "O on Ba (2+), O on Si (4+), O on Si (3+), O on B (3+), O on B (2+), Si on O (6+) and Si on O (5+) are left out, since each doesn't hold that charge here, and takes electrons from the valence band or from distant atoms. O on Si (6−) and O on Si (5−) are left out, since each doesn't hold that charge here, and gives electrons to the conduction band or to distant atoms. O on Ba (+) and O on B (6−) are left out, since each gave no energy, so a limit may in truth lie deeper in the gap. Whether a defect holds a charge was tested only in PBEsol or r²SCAN, so a state that is left out might be held with the Fermi level between r²SCAN's band edge and HSE06's. One of the runs for each of O on Ba (2+), O on Si (2+), O on Si (4+), O on B (3+), Ba on O (3+, spin 1/2), Si on O (6+), B on O (5+), O on Ba (4−), O on B (3−), O on B (5−) and O on B (2−, spin 1/2) gave no usable energy, so a cheaper form may have been missed."]}, "run_times": {"this_property": ["Our DFT code, r²SCAN single point (27 atoms, 36 k-points): 5 s on 16 vCPUs (AMD EPYC).", "Our DFT code, HSE06 single point with band energies (27 atoms, 24 k-points, bands at 3 k-points): 3.8 min on 16 vCPUs (Intel Xeon).", "Our DFT code, r²SCAN single point with band energies (27 atoms, 72 k-points, bands at 4 k-points): 12 s on 16 vCPUs (Intel Xeon).", "Our DFT code, r²SCAN DFPT Γ-point phonons, permittivity and Born charges with their ground state (27 atoms, 36 k-points, further k-points of its own for the field's response): 5 s on one H100 GPU.", "pydefect, finite-size charge corrections, 213 runs: 2 to 5 s each on 4 vCPUs, summing to 8.5 min.", "Our DFT code, r²SCAN DFPT permittivity and Born charges with their ground state (27 atoms, 36 k-points, further k-points of its own for the field's response): 19 s on 16 vCPUs (AMD EPYC).", "Our DFT code, RPA@r²SCAN dielectric matrix at one q-point with its ground state (27 atoms, 2 k-points, 1,294 empty bands, 150 eV screening cutoff): 26 s on 16 vCPUs (Intel Xeon).", "Our DFT code, DD-RSH-CAM single point (27 atoms, 24 k-points): 2.8 min on 16 vCPUs (Intel Xeon).", "Our DFT code, DD-RSH-CAM's screened stand-in single point with band energies (27 atoms, 24 k-points, bands at 3 k-points): 4.5 min on 16 vCPUs (Intel Xeon).", "Its runs, timed or not, include those on the perfect crystal, and any on an element, but not those behind its hull of competing phases."]}}